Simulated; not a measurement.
{"formula": "CdSeCl", "space_group": "P2/m", "property": "band gap", "method": {"name": "HSE06, without phonons or spin–orbit coupling, but for the values that name the coupling", "program": "dft", "known_error": "In our tests on 150 semiconductors to which it gave 1 to 4 eV, HSE06 missed the measured gap by 0.3 eV on average, and was up to about 1 eV too narrow in ionic ones."}, "notes": ["HSE06's band edges were sought on its k-mesh, at points where the ground state's bands lie at or near their edges, and where its own levels pointed to a narrower gap. So a place that symmetry doesn't fix is usually taken from those bands, and is only rough.", "Coordinates of k are in the reciprocal axes of the conventional cell."], "structure": {"cell": {"a": 5.505, "b": 4.226, "c": 7.071, "beta": 98.45}, "sites": [["Cd", "2m", 0.1939, 0, 0.291], ["Se", "2n", 0.2112, 0.5, 0.0699], ["Cl", "2m", 0.2796, 0, 0.6519]], "relaxed_in": "r²SCAN+rVV10", "starting_structure": "a calculated one from the Alexandria database"}, "values": {"band_gap_eV": 2.32, "gap_type": "indirect", "valence_top_at": "zone-boundary point k = (0, 0, 0.5)", "conduction_bottom_at": "near k = (0.24, 0, 0.12)", "least_direct_gap_eV": 2.45, "least_direct_gap_at": "near k = (0.24, 0, 0.12)", "band_gap_with_spin_orbit_eV": 2.31}, "ground_state": {"method": "r²SCAN+rVV10", "program": "dft", "energy_above_hull_meV_per_atom": 74, "band_gap_eV": 1.7, "magnetic_order": "none"}, "notes_on_the_results": {"notes": ["The gap with spin–orbit coupling is HSE06's, less the 0.01 eV that the coupling takes from the gap in r²SCAN on this structure."]}, "run_times": {"this_property": ["HSE06 single point with band energies (6 atoms, 64 k-points, bands at 4 k-points): 20 s on 16 vCPUs (Intel Xeon).", "r²SCAN single point, 2 runs (6 atoms): 13 s (60 k-points) and 17 s (240 k-points) on 4 vCPUs (Intel Xeon).", "r²SCAN single point with band energies, 3 runs (6 atoms, 60 k-points): from 9 s (bands at 10 k-points) to 15 s (bands at 120 k-points) on 4 vCPUs (Intel Xeon), summing to 34 s.", "r²SCAN+SOC single point with band energies (6 atoms, 60 k-points, with a search for the band edges over many further k-points): 8 s on 16 vCPUs (Intel Xeon).", "Together these used 12 vCPU-minutes.", "Of these, the runs added for a study of the band edges with spin–orbit coupling (methods run: r²SCAN, r²SCAN+SOC) used 6.4 vCPU-minutes.", "A calculation may also rest on runs that weren't added for it."]}}